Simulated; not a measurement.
{"formula": "CaAg2Ga", "space_group": "R-3m", "property": "relaxed structure and formation energy", "method": {"name": "r²SCAN", "program": "dft", "known_error": "On alloys and other crystals with few anions or none in our tests, it missed measured formation enthalpies by 0.05 eV per atom and volumes by 1.5% on average. Its competing phases and elements may have used any of our builds. Put on one zero, their energies agreed within 0.13 meV per atom in nine of ten, but about one magnetic run in fifty ended in another state."}, "notes": ["A learned potential took the relaxation's first steps, and DFT finished it. No distortion of lower symmetry was looked for, except any that an order of spins or orbitals brings, so the crystal may be unstable against one.", "The hull is built from a list of measured and predicted phases of these elements, in the same method. Most of those were relaxed by a learned potential and then loosely by DFT, which in a few left the potential's cell as it was.", "In our tests the cohesive energies of 22 transition metals missed by 0.4 eV per atom on average, and a compound carries its elements' errors in proportion.", "The states at the Fermi level are averaged over about 0.1 eV.", "The formation energy is relative to fcc Ca, fcc Ag and α-Ga."], "values": {"formation_energy_eV_per_atom": -0.247, "energy_above_hull_meV_per_atom": 102, "cohesive_energy_eV_per_atom": 2.91, "band_gap_eV": 0.0, "states_at_fermi_level_per_eV_per_atom": 0.37, "unenhanced_sommerfeld_coefficient_mJ_per_K2_per_mol_of_atoms": 0.87, "density_g_per_cm3": 6.2, "volume_Å3_per_atom": 21.78, "magnetic_order": "none", "dimensions_of_bonding": 3, "is_polar": false, "nearest_neighbours_Å": {"Ag–Ga": 2.7, "Ca–Ag": 3.02}, "neighbours": {"Ca": "8 Ag (2 at 3.02 and 6 at 3.20 Å) and 6 Ga at 3.58 Å", "Ag": "3 Ga at 2.70 Å, 3 Ag at 2.89 Å and 4 Ca (1 at 3.02 and 3 at 3.20 Å)", "Ga": "6 Ag at 2.70 Å and 6 Ca at 3.58 Å [distorted icosahedron]"}, "lowest_mixture_of_other_formulas": [{"formula": "Ca2Ag7", "space_group": "Cmcm", "share_of_atoms": 0.562, "formation_energy_eV_per_atom": -0.218, "structure_is_from": "the Materials Project"}, {"formula": "CaGa2", "space_group": "P6_3/mmc", "share_of_atoms": 0.375, "formation_energy_eV_per_atom": -0.601, "structure_is_from": "the Materials Project"}, {"formula": "Ag", "share_of_atoms": 0.062}], "energy_above_that_mixture_meV_per_atom": 102}, "structure": {"cell": {"a": 4.553, "c": 14.558}, "sites": [["Ca", "3a", 0, 0, 0], ["Ag", "6c", 0, 0, 0.2076], ["Ga", "3b", 0, 0, 0.5]], "relaxed_in": "r²SCAN", "before_relaxation": {"source": "a calculated one from the Alexandria database", "space_group": "R-3m", "cell": {"a": 4.609, "c": 14.396}, "sites": [["Ca", "3a", 0, 0, 0], ["Ag", "6c", 0, 0, 0.2125], ["Ga", "3b", 0, 0, 0.5]]}}, "notes_on_the_results": {"notes": ["Another structure of this formula, one from Alexandria in space group Pnma, lies 81 meV per atom below the crystal. That structure has a formation energy of −0.328 eV per atom and 20.7 Å³ per atom, and is listed with 16 atoms in its primitive cell. On its own mesh of k-points, that structure's gap is zero in r²SCAN.", "No lower state came from starting with parallel spins."]}, "run_times": {"relaxation_and_ground_state": ["The learned potential PET-MAD, first guess at the structure, which DFT may not use (4 atoms): 15 s on 4 vCPUs (AMD EPYC).", "r²SCAN single point, 4 runs (4 atoms): from 8 s (100 k-points, spin-polarised) to 11 s (432 k-points, spin-polarised, light settings) on 4 vCPUs (Intel Xeon), summing to 37 s.", "r²SCAN relaxation (4 atoms, 448 k-points, 5 steps): 13 s on 4 vCPUs (Intel Xeon).", "r²SCAN relaxation (4 atoms, 2,700 k-points, 7 steps): 16 s on 16 vCPUs (Intel Xeon).", "r²SCAN single point with band energies (4 atoms, 675 k-points, bands at 264 k-points): 19 s on 4 vCPUs (Intel Xeon).", "Together these used 9.9 vCPU-minutes."]}}